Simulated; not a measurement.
{"formula": "C6H3ClN2O5", "space_group": "P2_1", "property": "band gap", "method": {"name": "HSE06, without phonons or spin–orbit coupling, but for the values that name the coupling", "program": "dft", "known_error": ""}, "notes": ["HSE06's band edges were sought on its k-mesh, at points where the ground state's bands lie at or near their edges, and where its own levels pointed to a narrower gap. So a place that symmetry doesn't fix is usually taken from those bands, and is only rough.", "Coordinates of k are in the reciprocal axes of the conventional cell."], "structure": {"cell": {"a": 7.207, "b": 5.906, "c": 9.645, "beta": 112.04}, "sites": [["C", "2a", 0.0624, 0, 0.2916], ["C", "2a", 0.0949, 0.158, 0.1922], ["C", "2a", 0.1811, 0.8088, 0.3425], ["C", "2a", 0.2486, 0.1008, 0.1413], ["C", "2a", 0.335, 0.768, 0.2938], ["C", "2a", 0.3659, 0.9096, 0.1897], ["H", "2a", 0.1237, 0.8324, 0.8161], ["H", "2a", 0.1525, 0.695, 0.42], ["H", "2a", 0.4796, 0.8712, 0.1452], ["O", "2a", 0.0144, 0.8408, 0.8554], ["O", "2a", 0.1215, 0.4, 0.5682], ["O", "2a", 0.2136, 0.6977, 0.7075], ["O", "2a", 0.2396, 0.4371, 0.0172], ["O", "2a", 0.3479, 0.1371, 0.9426], ["N", "2a", 0.0992, 0.5329, 0.6579], ["N", "2a", 0.2808, 0.2354, 0.0264], ["Cl", "2a", 0.4897, 0.5388, 0.3622]], "relaxed_in": "r²SCAN+rVV10", "starting_structure": "a measured one from the Crystallography Open Database"}, "values": {"band_gap_eV": 2.58, "gap_type": "indirect", "valence_top_at": "zone-boundary point k = (0.5, 0, −0.5)", "conduction_bottom_at": "near k = (0, 0.36, 0)", "least_direct_gap_eV": 2.67, "least_direct_gap_at": "Γ", "band_gap_with_spin_orbit_eV": 2.58}, "ground_state": {"method": "r²SCAN+rVV10", "program": "dft", "energy_above_hull_meV_per_atom": 594, "band_gap_eV": 1.81, "magnetic_order": "none"}, "notes_on_the_results": {"notes": ["Spin–orbit coupling doesn't change the gap in r²SCAN on this structure, and so is taken not to change HSE06's.", "The remaining notes are on the crystal's structure and ground state.", "Its volume ends 8% smaller than in the measured structure from which it began. The calculation leaves out thermal and zero-point expansion."]}, "run_times": {"this_property": ["HSE06 single point with band energies (34 atoms, 24 k-points, bands at 5 k-points): 32 s on 16 vCPUs (AMD EPYC).", "r²SCAN single point (34 atoms, 24 k-points): 18 s on 4 vCPUs (AMD EPYC).", "r²SCAN single point (34 atoms, 100 k-points): 15 s on 16 vCPUs (AMD EPYC).", "r²SCAN single point with band energies, 2 runs (34 atoms, 24 k-points): 14 s (bands at 37 k-points) and 22 s (bands at 72 k-points) on 16 vCPUs (AMD EPYC).", "r²SCAN+SOC single point with band energies (34 atoms, 24 k-points, with a search for the band edges over many further k-points): 2.1 min on 16 vCPUs (AMD EPYC).", "Together these used 57 vCPU-minutes.", "Of these, the runs added for a study of the band edges with spin–orbit coupling (methods run: r²SCAN, r²SCAN+SOC) used 49 vCPU-minutes.", "A calculation may also rest on runs that weren't added for it."]}}